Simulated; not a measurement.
{"formula": "K2NaCdCl5", "space_group": "Cmc2_1", "property": "orbital make-up of the electronic states", "method": {"name": "r²SCAN+rVV10, with Löwdin's projections of the states", "program": "our DFT code", "known_error": "In our tests on 61 crystals, our DFT code and VASP agreed within 0.05 eV on a centre and 1 point on a share nine times in ten, but another choice of orbitals often changes a share by 10 to 60% of itself, and typically moves a centre by 0.1 eV, or by 0.3 for an early metal's d and 0.7 for a metal's p."}, "notes": ["Our DFT code projects the states on free atoms' orbitals, made orthogonal by Löwdin's method, and our own script averages over energy, so counts and shares are approximate.", "A shell's centre is the mean energy of the middle 80% of its filled states, over all its element's atoms, and its marks are the means around their 10% and 90% points. Its count includes its share of the bonds, so a formally empty shell has one too.", "In our tests against measurement (in arXiv:1505.05245 and arXiv:2007.11150), r²SCAN put the d states of Zn and Cd 1.6 to 3.2 eV too high.", "Energies are from the valence-band top, and states are counted down to −17 eV. A shell may have gaps between its marks, so its centre is a mean and needn't be a level. Weight in a distant band can pull a mark far out, and the centre too.", "The shares of the highest filled and the lowest empty state are means over any states that are degenerate with them. Those within 0.3 eV can differ, since a flatter band nearby can outweigh that state.", "The remaining notes are on the crystal's structure and ground state.", "The gap of a halide in r²SCAN+rVV10 is typically 25 to 35% too narrow, by our tests."], "caution": "Some of these results are doubtful; see the notes after them.", "structure": {"cell": {"a": 4.064, "b": 17.226, "c": 13.645}, "sites": [["K", "4a", 0, 0.0913, 0], ["K", "4a", 0, 0.1378, 0.3717], ["Na", "4a", 0, 0.4628, 0.214], ["Cd", "4a", 0, 0.2207, 0.6445], ["Cl", "4a", 0, 0.074, 0.6033], ["Cl", "4a", 0, 0.267, 0.0119], ["Cl", "4a", 0, 0.3025, 0.2703], ["Cl", "4a", 0, 0.3689, 0.674], ["Cl", "4a", 0, 0.4945, 0.8937]], "relaxed_in": "r²SCAN+rVV10", "starting_structure": "a calculated one from the Alexandria database"}, "values": {"filled_shells": {"K 3p": {"electrons_per_atom": 6.0, "centre_eV": -11.08, "lower_mark_eV": -11.2, "upper_mark_eV": -10.9}, "Cd 4d": {"electrons_per_atom": 10.0, "centre_eV": -6.44, "lower_mark_eV": -6.6, "upper_mark_eV": -6.1}, "Cl 3p": {"electrons_per_atom": 5.7, "centre_eV": -0.99, "lower_mark_eV": -2.4, "upper_mark_eV": -0.2}}, "shares_within_0.3_eV_of_the_valence_band_top_percent": {"Cl 3p": 97, "Cd 4d": 1, "the rest": 2}, "shares_within_0.3_eV_of_the_conduction_band_bottom_percent": {"Cl 3p": 15, "the rest": 85}, "shares_of_the_highest_filled_state_percent": {"Cl 3p": 99, "the rest": 1}, "shares_of_the_lowest_empty_state_percent": {"Cl 3p": 12, "the rest": 88}}, "ground_state": {"method": "r²SCAN+rVV10", "program": "our DFT code", "energy_above_hull_meV_per_atom": 44, "magnetic_order": "none"}, "notes_on_the_results": {"notes": ["The highest energy at which K 3p holds most of the states is −10.80 eV, and the next band begins 4.15 eV above that.", "The rest of the states lies in shells that aren't named, such as most elements' outer s, or in no orbital, as between the atoms. At the conduction-band bottom it is so large that the named shells are a poor description. Most metals' empty p shells aren't projected on, so their neighbours' counts and shares take in part of that weight."]}, "run_times": {"this_property": ["Our DFT code, r²SCAN+rVV10 single point with density of states (18 atoms, 147 k-points, 784-point k-mesh for the density of states): 2.6 min on 16 vCPUs (Intel Xeon)."]}}